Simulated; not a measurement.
{"formula": "SmNi4Si", "space_group": "Cmmm", "property": "phonon-limited electrical resistivity", "method": {"name": "Harmonic phonons and their coupling to the electrons by linear response in r²SCAN, without spin–orbit coupling, and then the Boltzmann equation, whose result our own script scales to the converged plasma energy", "program": "our DFT code", "known_error": "In our tests it gave 0.35 to 1.6 times the measured resistivities of 37 compounds, and typically 0.85 times, but no crystal in those tests has 4f moments."}, "notes": ["The mesh of phonons stands for a supercell 12 Å wide. The electrons' smearing of 0.4 eV, with which the phonons were calculated, can hide a weak charge-density wave. For the sums over the Fermi surface, the phonons and their coupling were interpolated onto a much denser mesh.", "The resistivity that is given without an axis is the inverse of the conductivity's mean over directions, the mean free path is a mean too, and the plasma energy a root mean square.", "The 4f moments of Sm, which would scatter the carriers too, are left out.", "In our tests on 20 superconductors, λ in r²SCAN was typically 1.5 times the value inferred from experiment.", "The remaining notes are on the crystal's structure and ground state.", "Sm is calculated as trivalent, with its 4f electrons held in the core, so their moment and levels are left out. Its PAW file is pslibrary's, regenerated with an added f projector that was set by agreement with VASP."], "caution": "Some of these results are doubtful; see the notes after them.", "structure": {"cell": {"a": 5.086, "b": 8.167, "c": 3.922}, "sites": [["Sm", "2a", 0, 0, 0], ["Ni", "4f", 0.25, 0.25, 0.5], ["Ni", "4i", 0, 0.342, 0], ["Si", "2c", 0.5, 0, 0.5]], "relaxed_in": "r²SCAN", "starting_structure": "a calculated one from the Materials Project"}, "values": {"resistivity_300K_microohm_cm": 17, "resistivity_by_axis_300K_microohm_cm": {"a": 22, "b": 14, "c": 17}, "resistivity_rise_300K_percent_per_K": 0.38, "resistivity_77K_microohm_cm": 2.2, "resistivity_of_8nm_wire_along_best_of_three_axes_300K_microohm_cm": 25, "current_weighted_mean_free_path_300K_nm": 7.2, "drude_lifetime_300K_fs": 15, "electronic_thermal_conductivity_by_wiedemann_franz_300K_W_per_m_K": 43, "plasma_energy_eV": 4.4, "plasma_energy_by_axis_eV": {"a": 3.8, "b": 5.0, "c": 4.3}, "root_mean_square_fermi_speed_1e6_m_per_s": 0.4, "states_of_both_spins_at_fermi_level_per_eV_per_atom": 0.62, "electron_phonon_coupling_lambda": 0.29, "transport_electron_phonon_coupling": 0.3, "phonon_energy_below_which_half_of_the_transport_coupling_lies_meV": 19, "phonon_energy_below_which_half_of_the_resistivity_at_77K_lies_meV": 17}, "ground_state": {"method": "r²SCAN", "program": "our DFT code", "energy_above_hull_meV_per_atom": 0, "magnetic_order_without_4f_moments": "none"}, "notes_on_the_results": {"notes": ["In μΩ cm, the resistivity is 1207 times the transport coupling, λ_tr, over the square of the plasma energy in eV, times 0.93 for how fully 300 K excites the phonons, and times 0.98 for the rest: the current favours the states that scatter least, and the bands change within kT of the Fermi level. The rise with temperature and the value at 77 K are by Ziman's formula, which at 77 K lay 10 to 80% above the full Boltzmann equation in our tests.", "The wire is a square one along b, the best of three directions at right angles, whose walls scatter every electron diffusely. Wires in other directions may differ: in our two tests on cubic metals, they gave up to 7% more in NiAl, and about twice as much in ReO₃.", "The mean free path isn't scaled to the converged plasma energy, and its convergence with the mesh for the Fermi surface wasn't checked. With an eighth of the points on the mesh for the Fermi surface, the resistivity comes out within 1%, and the wire's differs by under 1%. The full mesh's density of states is within 3% of the converged one. The phonons' own mesh wasn't refined. The phonons were calculated directly at none of the wavevectors that would double the primitive cell, so an instability there could be missed."]}, "run_times": {"this_property": ["Our DFT code, r²SCAN single point, 2 runs (6 atoms): 9 s (120 k-points) and 26 s (1,100 k-points) on 4 vCPUs (Intel Xeon).", "Our DFT code, r²SCAN relaxation (6 atoms, 504 k-points, 4 steps): 25 s on 4 vCPUs (Intel Xeon).", "Our DFT code, r²SCAN DFPT electron–phonon coupling with its ground state, Boltzmann resistivity and Eliashberg equations (6 atoms, 9×9×9 k-mesh, 3×3×3 q-mesh, 22×22×22 fine k- and q-mesh): 15 min on 60 vCPUs (Intel Xeon).", "Together these used 15 vCPU-hours."]}}